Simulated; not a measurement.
{"step": "Cu(acac)2* + H* → Cu(acac)* + Hacac*", "abbreviations": {"Hacac": "acetylacetone (enol), C5H8O2", "acac": "acetylacetonate, C5H7O2"}, "face": "Cu(111)", "about": "Part of a network of reactions for the thermal atomic layer deposition of Cu on itself. The slab was cut from the crystal at rev-vdW-DF2's lattice (a = 3.608 Å), and is 6.2 Å thick, with its lowest 50% of atoms held. In rev-vdW-DF2's tests of this slab with Cl, CO and an adatom, a finer k-mesh than the energies' moved an energy of adsorption by up to 0.02 eV (1.4%), a wider cell (where the site was the same) by 0.03 eV (2.2%), and more held layers by 0.04 eV (3.0%), where the percentages are of those energies' mean size.", "method": "Plane-wave PAW DFT in our DFT code. rev-vdW-DF2 made the structures and vibrations, from starts that learned potentials proposed, and r²SCAN+rVV10, optB88-vdW and RPBE are single points on those structures. optB88-vdW is close kin to rev-vdW-DF2, so their agreement shows little, and RPBE has no dispersion, so it binds large fragments too weakly. A star marks what is adsorbed. Each fragment is alone in its cell on a clean face, where a film that grows is crowded and rough. Energies are electronic, with no zero-point energy unless they say so. The slab is Cu100, with its lowest 50 atoms held, in a cell of 1.41 nm² by 25 Å, with a dipole correction. Its k-mesh is 2×2 shifted for structures and 3×3 shifted for energies, which are extrapolated from a Gaussian smearing of 0.2 eV. Each energy had a search for lower electronic states. rev-vdW-DF2's also tested for a magnet, and the other methods have spin only where it found one. Wavenumbers are with the slab held still, so by the reduced mass the stretch of a bond to one of its atoms is too low, by up to about half where that atom is much the lighter. Reactants and products are each at their lowest found, and apart, from runs that aren't among those timed here. For a metal complex that any cycle doses, a whole silane, H2, O2, O3 and N2O, that is only among the forms in which it lands from the gas. Atoms count as bonded within 1.22 times the sum of their covalent radii plus 0.1 Å, and hollows of different stacking aren't told apart.", "search": "The learned potential PET-MAD began 32 scans, and refined the lowest, which it also tried at 24 other places. Another learned potential climbed from 32 copies of the lowest tops. DFT tried 3 of the lowest paths, and a lower one may exist. Moves between sites and conformers are taken to be faster than the step. One calculator jumped between all these structures, which is the likely cause of any warning on its trajectory's energy.", "known_errors": ["Against 15 barriers of small molecules on Ru, Rh, Ir and NiAl, derived from measurements (three are those of functionals that match molecular beams, one of them RPBE), the mean absolute error was 0.41 eV (46% of the mean size) in rev-vdW-DF2, 0.50 (55%) in r²SCAN+rVV10, 0.35 (39%) in optB88-vdW and 0.16 (18%) in RPBE. On average rev-vdW-DF2 put the 7 from the gas 0.56 eV (77%) too low, the 5 splittings on the surface 0.29 eV (31%) too low and the 3 recombinations 0.28 eV (22%) too high. In rev-vdW-DF2, 29 differences between them of over 0.2 eV (0.87 on average) were 58% off, and 86% had the right sign. So rev-vdW-DF2 missed our pass mark (0.2 eV and 25%, with differences under 50% off and 85% right in sign). RPBE met it. Trends between faces are barely tested. No measured case had a halogen, a precursor or a large ligand, or was on Mo or a silicide.", "In all 26 whole reactions that were checked against tabulated enthalpies (of metal halides, carbonyls and RuO₄), all four methods put the way from the gaseous precursor to the film too far uphill, by a mean 1.6 to 1.9 eV a molecule (47% to 57% of the mean size). Their spread doesn't show this error, and how it's shared among the steps is unknown.", "A random 162 steps were searched again on PET-MAD alone, about three times as hard and from another seed. In rev-vdW-DF2 its top was over 0.1 eV lower (about 14% of a typical barrier) in 24, and that much higher in 11. Only 10 of the lower ones were converged saddles that lead to the products, and those were at most 0.5 eV lower.", "As a test of the program alone, VASP made r²SCAN+rVV10 single points on the same structures for 1099 steps of smaller fragments without spin. Its barriers differed from our DFT code's by a mean 0.004 eV (0.6% of their mean size), and by at most 0.03."], "outcome": "The top is a saddle that was converged on DFT's forces, with a negative curvature along its mode. DFT relaxations from its two sides gave the structures before and after it. Those could stop at 0.05 eV/Å, so either may be a shelf and no true minimum. It's the highest point of a path of several stages, not all of which DFT followed.", "top_above_the_reactants_eV": {"rev-vdW-DF2": 0.66, "r²SCAN+rVV10": 0.85, "optB88-vdW": 0.69, "RPBE": 0.73, "range": "0.19 eV, 26% of their mean size (0.19 eV without RPBE)"}, "reaction_energy_eV": {"rev-vdW-DF2": -0.14, "r²SCAN+rVV10": 0.23, "optB88-vdW": -0.08, "RPBE": -0.96, "range": "1.19 eV, 338% of their mean size (0.37 eV without RPBE)", "signs": "differ"}, "rates": {"about": "By transition-state theory, at kT/h over the highest in free energy of the top and the two sides, with no tunnelling, diffusion or count of equivalent paths. Where two fragments meet, a constant is per site, and is to be multiplied by both coverages. The adsorbate's atoms vibrate harmonically on a rigid slab, with imaginary modes and those under 50 cm⁻¹ raised to that, which understates the entropy of what is loosely bound.", "°C": [200, 300, 400], "forward": {"rev-vdW-DF2_zero_point_change_to_the_top_eV": -0.04, "rev-vdW-DF2_prefactor_over_the_top_at_300_°C_per_s": "2.9e+12", "log10_rate_constant_per_s": {"rev-vdW-DF2": [5.8, 7.0, 7.9], "r²SCAN+rVV10": [3.8, 5.3, 6.4], "optB88-vdW": [5.5, 6.7, 7.6], "RPBE": [5.1, 6.4, 7.4], "range": [2.0, 1.7, 1.5], "range_without_RPBE": [2.0, 1.7, 1.5]}}, "backward": {"rev-vdW-DF2_zero_point_change_to_the_top_eV": -0.19, "rev-vdW-DF2_prefactor_over_the_top_at_300_°C_per_s": "1.5e+11", "log10_rate_constant_per_s": {"rev-vdW-DF2": [4.6, 5.8, 6.7], "r²SCAN+rVV10": [6.5, 7.3, 8.0], "optB88-vdW": [4.9, 6.0, 6.8], "RPBE": [-4.8, -2.0, 0.0], "range": [11.3, 9.3, 8.0], "range_without_RPBE": [1.9, 1.5, 1.3]}}}, "in_rev-vdW-DF2": {"apart": {"Cu(acac)2*": "Cu to 3 Cu; O to 2 Cu; C to 1 Cu", "H*": "H to 3 Cu", "Cu(acac)*": "Cu to 3 Cu; O to 1 Cu", "Hacac*": "no bond to the slab"}, "along_the_path": {"before": {"eV_against_the_top_on_the_structures_mesh": -0.11, "parting_Cu1–O21_Å": 2.03, "forming_O29–H30_Å": 2.08, "bonded": "Cu to 2 Cu; C to 1 Cu (×2); H to 1 Cu"}, "top": {"eV_against_the_top_on_the_structures_mesh": 0.0, "parting_Cu1–O21_Å": 2.03, "forming_O29–H30_Å": 1.48, "bonded": "Cu to 2 Cu; C to 1 Cu (×2); H to 1 Cu"}, "after": {"eV_against_the_top_on_the_structures_mesh": -1.05, "parting_Cu1–O21_Å": 2.06, "forming_O29–H30_Å": 1.02, "bonded": "Cu to 3 Cu; C to 1 Cu"}}, "at_the_top": {"bonds_to_the_slab_Å": {"Cu1–Cu(s)": [2.45, 2.46], "C8–Cu(s)": [2.28], "C22–Cu(s)": [2.27], "H30–Cu(s)": [1.77]}, "own_bonds_Å": {"C2–C6": 1.51, "Cu1–O7": 2.09, "C6–O7": 1.26, "C6–C8": 1.45, "C8–C10": 1.44, "C10–C11": 1.51, "Cu1–O15": 2.03, "C10–O15": 1.26, "C16–C20": 1.51, "Cu1–O21": 2.03, "C20–O21": 1.26, "C20–C22": 1.45, "C22–C24": 1.44, "C24–C25": 1.51, "C24–O29": 1.27, "Cu1–H30": 1.67}, "bader_charge_e": -0.37, "bader_charges_e": {"Cu1": 0.67, "C2": -0.01, "C6": 0.83, "O7": -1.12, "C8": -0.17, "C10": 0.82, "C11": -0.0, "O15": -1.12, "C16": -0.01, "C20": 0.86, "O21": -1.13, "C22": -0.16, "C24": 0.8, "C25": -0.0, "O29": -1.05}, "work_function_eV": {"clean": 5.04, "with_it": 4.31}, "d_band_centre_of_the_bonded_atoms_when_clean_eV": -2.45, "largest_move_of_a_slab_atom_Å": 0.23, "wavenumbers_cm-1": "793i 30 43 50 57 77 79 95 99 112 115 118 124 127 130 134 144 152 167 178 186 188 211 236 239 255 382 389 398 403 515 521 535 538 598 601 638 648 820 826 857 901 906 906 912 973 976 989 990 993 996 999 1002 1022 1166 1172 1201 1205 1328 1330 1331 1336 1371 1380 1400 1402 1405 1409 1416 1419 1422 1423 1479 1490 1537 1553 2925 2926 2928 2929 2980 2989 2992 2992 3027 3029 3030 3036 3039 3044", "structure_Å": "Cu1 0.00 0.00 2.04; C2 3.99 1.28 3.27; H3 3.84 2.33 2.97; H4 4.95 0.91 2.88; H5 4.02 1.24 4.37; C6 2.82 0.44 2.80; O7 1.69 0.99 2.78; C8 3.09 -0.95 2.49; H9 4.11 -1.27 2.71; C10 2.07 -1.94 2.76; C11 2.52 -3.29 3.26; H12 2.55 -3.25 4.37; H13 1.80 -4.06 2.97; H14 3.52 -3.55 2.90; O15 0.83 -1.74 2.68; C16 -4.00 -0.90 3.35; H17 -4.25 -0.70 4.41; H18 -4.91 -0.72 2.76; H19 -3.69 -1.94 3.26; C20 -2.88 0.02 2.93; O21 -1.71 -0.40 3.07; C22 -3.26 1.35 2.49; H23 -4.33 1.55 2.62; C24 -2.44 2.50 2.77; C25 -3.11 3.76 3.25; H26 -4.13 3.86 2.85; H27 -3.17 3.73 4.35; H28 -2.51 4.64 2.97; O29 -1.17 2.51 2.72; H30 -0.69 1.50 1.75; Cu(s) 0.70 -0.99 -0.08; Cu(s) -0.57 1.26 0.00; Cu(s) 3.26 -0.97 0.22; Cu(s) -3.17 1.26 0.22"}}, "notes": ["Whatever has over nine atoms other than H is in a wider cell than the rest. Each energy is taken against its own cell's clean slab."], "run_times": ["a search for a fragment's poses with the learned potential PET-MAD (129 atoms): 3,281 s on 16 vCPUs (AMD EPYC).", "a search for a step's saddles with the learned potential PET-MAD (130 atoms): 3,315 s on 16 vCPUs (Intel Xeon).", "rev-vdW-DF2 search for a saddle and its ends in our DFT code, with the learned potential PET-MAD choosing the steps (130 atoms): 4,369 s on 16 vCPUs (Intel Xeon).", "rev-vdW-DF2 relaxation of a slab in our DFT code (100 atoms): 52 s on 16 vCPUs (AMD EPYC).", "rev-vdW-DF2 single point on a slab in our DFT code, with a search for lower electronic states, 2 runs (100 atoms): 39 to 812 s each on 16 vCPUs (AMD EPYC, Intel Xeon).", "r²SCAN+rVV10 single point on a slab in our DFT code, with a search for lower electronic states, 2 runs (100 to 130 atoms): 264 to 394 s each on 16 vCPUs (AMD EPYC).", "optB88-vdW single point on a slab in our DFT code, with a search for lower electronic states, 2 runs (100 to 130 atoms): 194 to 726 s each on 16 vCPUs (Intel Xeon).", "RPBE single point on a slab in our DFT code, with a search for lower electronic states, 2 runs (100 to 130 atoms): 118 to 274 s each on 16 vCPUs (Intel Xeon).", "searches for saddles and their ends with a learned potential, and not DFT (130 atoms): 29 s on one shared H100.", "a run of our DFT code that needed more memory (130 atoms): 542 s on 16 vCPUs (AMD EPYC).", "rev-vdW-DF2 single point on a slab in our DFT code, with a search for lower electronic states (130 atoms): 283 s on 32 vCPUs (AMD EPYC).", "rev-vdW-DF2 force constants of an adsorbate by finite differences in our DFT code, 5 runs (130 atoms): 1,394 to 3,916 s each on 16 vCPUs (Intel Xeon)."]}